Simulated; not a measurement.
{"formula": "Hg2PdNpO6", "space_group": "C2/m", "property": "effective masses", "method": {"name": "r²SCAN without spin–orbit coupling or phonons, as the bare bands' conductivity masses, averaged over each edge's carriers at 300 K", "program": "The DFT code and BoltzTraP2 26.3.1", "known_error": "We have no test on magnets or on f bands, whose masses depend strongly on the functional."}, "notes": ["A carrier's mass is the harmonic mean over directions.", "The distance to the next band is the least at one k-point, among the states within 0.1 eV of the edge.", "The moments are held in their order, which a real crystal may have lost at 300 K. Another order, even of nearly the same energy, can halve or double a heavy mass.", "Values are capped at 50 mₑ. A heavier mass is only rough, and the interpolation's noise can make it far too light.", "In reality an actinide's 5f bands are much changed by spin–orbit coupling and by correlation, which are left out, so the figures for any edge that is made of them are only a rough guide.", "The remaining notes are on the crystal's structure and ground state.", "A partly filled 5f shell has several states in r²SCAN, and a calculation can end in one that is up to 0.1 eV per atom above the lowest, with another gap and another ranking of the magnetic orders.", "The ground state's moments on neptunium are the spins alone, without the orbital moments that spin–orbit coupling brings. The real moments on neptunium, and their order, may be quite different, or they may vanish.", "r²SCAN puts the filled 5f levels of neptunium too high and the empty ones too low, so the real gap may be much wider than r²SCAN's, as it was by 1.5 to 2 eV in our tests of three dioxides.", "r²SCAN can choose the wrong magnetic order, or give one to a crystal that really has none."], "caution": "Some of these results are doubtful; see the notes after them.", "structure": {"cell": {"a": 10.749, "b": 5.693, "c": 4.881, "beta": 111.67}, "sites": [["Hg", "4i", 0.2156, 0, 0.7029], ["Pd", "2a", 0, 0, 0], ["Np", "2d", 0, 0.5, 0.5], ["O", "4i", 0.3342, 0, 0.1645], ["O", "8j", 0.0898, 0.2341, 0.315]], "relaxed_in": "r²SCAN", "starting_structure": "a calculated one from the Alexandria database"}, "values": {"electron_mass_mₑ": 1.9, "electron_masses_by_direction_mₑ": {"along c": 1.2, "along b": 1.2, "normal to the bc plane": "over 50"}, "electron_density_of_states_mass_mₑ": 4.3, "effective_density_of_conduction_states_at_300_K_per_cm3": 2.2e+20, "distance_to_the_next_conduction_band_of_its_spin_eV": 0.31, "hole_mass_mₑ": 2.5, "hole_masses_by_direction_mₑ": {"along b": 1.5, "at 3° from c": 2.1, "at 3° from the normal to the bc plane": 28}, "hole_density_of_states_mass_mₑ": 6.5, "effective_density_of_valence_states_at_300_K_per_cm3": 4.2e+20, "distance_to_the_next_valence_band_of_its_spin_eV": 0.0}, "ground_state": {"method": "r²SCAN", "program": "dft", "energy_above_hull_meV_per_atom": 32, "magnetic_order": "antiferromagnetic", "kind_of_order_is_decided_in_this_method": false}, "notes_on_the_results": {"notes": ["Electrons: 1.23 mₑ along c, 1.24 along b and 180 normal to the bc plane, with a harmonic mean of 1.85. Their density-of-states mass, with all bands and valleys, is 4.26 mₑ. At the edge's own wavevector, the next band of its spin lies 0.49 eV higher. Among the states within 0.1 eV of the edge, that vertical distance falls to about 0.31 eV.", "The gap of these bands, 1.13 eV, is well under HSE06's, 2.47, so their edges may be other states than the real ones, or have other shapes.", "The magnetic cell is twice as large as the crystal's primitive cell. That folds the bands, so the next band can be the same one, brought from another wavevector.", "The remaining notes are on the crystal's structure and ground state.", "The magnetic order is undecided, since the lowest states are too close to rank with confidence.", "The gap depends on the order: in r²SCAN and on the same k-points, another state, with a net moment of 1.0 μB per formula unit, has a gap that is 0.09 eV narrower."]}, "run_times": {"this_property": ["r²SCAN single point with band energies, 6 runs (20 atoms, 168 k-points, spin-polarised): from 64 s (bands at 289 k-points) to 2.6 min (bands at 106 k-points) on 16 vCPUs, summing to 8.9 min.", "BoltzTraP2, band interpolation and Boltzmann transport (20 atoms, 18 bands, 634 irreducible k-points): 11 s on 4 vCPUs (AMD EPYC).", "Together these used 2.4 vCPU-hours."]}}